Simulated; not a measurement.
{"formula": "CuHg2GaS4", "space_group": "I-4", "property": "refractive index and optical absorption", "method": {"name": "r²SCAN by independent particles, moved to HSE06's gap, without excitons, local fields, phonons or spin–orbit coupling", "program": "dft", "known_error": "In our tests on 54 crystals with direct gaps over 1.2 eV, it missed the refractive index measured below the gap by 3% on average, while Abbe numbers were about a quarter too high, and absorption near the edge was often only half the measured."}, "notes": ["The onsets share the error of HSE06's gap. In our tests on 80 compounds of Cu or Ag, HSE06 missed the measured gap by 0.35 eV on average, and was usually too narrow.", "The remaining notes are on the crystal's structure and ground state.", "The ground state's two gaps alone don't show whether spin–orbit coupling has inverted the bands.", "r²SCAN puts Cu's and Ag's filled d levels too high, so such a compound's gap is typically 0.6 to 1.1 eV too narrow, and can close."], "caution": "Some of these results are doubtful; see the notes after them.", "structure": {"cell": {"a": 5.661, "c": 10.972}, "sites": [["Cu", "2a", 0, 0, 0], ["Hg", "2b", 0, 0, 0.5], ["Hg", "2c", 0, 0.5, 0.25], ["Ga", "2d", 0, 0.5, 0.75], ["S", "8g", 0.2075, 0.2506, 0.8758]], "relaxed_in": "r²SCAN", "starting_structure": "a calculated one from the Alexandria database"}, "values": {"refractive_index_at_long_wavelengths": 2.87, "electronic_permittivity": 8.22, "refractive_index_at_589_nm": 2.9, "refractive_index_at_589_nm_by_polarisation": {"across c": 2.92, "along c": 2.86}, "birefringence_at_long_wavelengths": 0.084, "birefringence_at_589_nm": 0.06, "abbe_number": null, "onset_of_direct_absorption_at_1_per_μm_eV": 0.99, "onset_above_band_gap_eV": 0.01, "onset_of_direct_absorption_at_10_per_μm_eV": 2.31, "direct_absorption_at_589_nm_per_μm": 8.9, "efficiency_of_an_ideal_solar_cell_0.5_μm_thick_by_direct_absorption_percent": 30.8}, "ground_state": {"method": "r²SCAN", "program": "dft", "energy_above_hull_meV_per_atom": 17, "magnetic_order": "none"}, "notes_on_the_results": {"notes": ["Every transition is moved up by 0.80 eV, which makes the least direct gap 0.98 eV, as in HSE06. That is also its band gap.", "The transition across r²SCAN's least direct gap, at Γ, is allowed: its Kane energy 2|p|²/m is 3.2 eV, as a mean over polarisations (4.8 across c and 0.00 along c). That is summed over the 2 transitions within about 0.03 eV of the lowest. Another strong transition lies only 0.06 eV higher, and isn't counted.", "The polarisations' onsets lie close together: their spread, from where one reaches 1 per μm to where all do, is 0.06 eV.", "Up to 8 eV, the mean ε₂, smoothed, has peaks of 6.2 at 3.0 eV, 6.2 at 4.8 eV and 7.3 at 6.3 eV.", "Light of 589 nm lies above the direct gap, so the index there is the real part of a complex one, which we haven't tested and which can change fast with the wavelength. The mean index rises by 0.1582 from 656 to 486 nm, for an Abbe number of 12.0, which doesn't count, since the crystal absorbs at or near those wavelengths.", "Sunlight (AM1.5G) offers 49.4 mA/cm² above the band gap of 0.98 eV, of which a film 500 nm thick on a mirror, with no reflection at its front, absorbs 48.4. With only the radiative loss of a perfect absorber with that gap, a film's efficiency would be 30.8%. That is as uncertain as the absorption near the edge.", "The shift exceeds the gap that it corrects, so the strength of the absorption near the edge is uncertain."]}, "run_times": {"this_property": ["HSE06 single point, 2 runs (8 atoms, 5×5×5 k-mesh): 35 to 49 s each on 16 vCPUs (AMD EPYC).", "HSE06 single point with band energies (8 atoms, 5×5×5 k-mesh, bands at 3 k-points): 49 s on 16 vCPUs (AMD EPYC).", "r²SCAN single point with independent-particle optics, 2 runs (8 atoms, 200 k-points): 13 s (1 k-point for the optics, 11 empty bands) and 4.8 min (34 empty bands) on 4 vCPUs (AMD EPYC).", "Together these used 56 vCPU-minutes."]}}